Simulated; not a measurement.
{"series": "The residual resistivity of Rh (fcc) with Mg on sites of Rh", "what_changes": "their number", "about": "These values are gathered from the members' own records, and the series may have further members that aren't given here. A pair of members is compared in the methods that have both. The methods disagree on it if two put it in opposite orders, each by more than any stated margin, and it's otherwise too close to tell if one is within that margin. Signs are counted likewise. A percentage is null where the mean size is within the margin. Agreement between methods doesn't show that they're right.", "quantities": [{"quantity": "the residual resistivity, in µΩ·cm", "methods_and_checks": ["The Kubo–Greenwood formula on plane-wave DFT in VASP, with our own extrapolation from an added scattering rate η to none, in three random supercells of about 200 sites, with their atoms at rest after relaxations by a learned potential and then PBEsol. The cells' scatter leaves a value unsure by several per cent or more, in all the methods alike, so close members' order is unsure. We didn't calculate whether a crystal would hold so much disorder. We compared about 680 of our results with about 3 defects for each 100 sites, in PBEsol, with the dilute limit by another method and program, which they needn't match exactly. In hosts with ample carriers, about 530 defects with no spin gave a median of 0.99 times that limit, with four fifths between 0.78 and 1.22 times, and all between 0.3 and 2.5. Another 70 weak scatterers, whose limit is under 5 µΩ·cm, gave 0.8 to 2.3 times, and 34 that were run with spin 0.2 to 1.9. In semimetals and other hosts with few carriers, 46 gave 0.1 to 3.3 times. That leaves out the cases that we call unresolved and ten whose guests lay in another place, and no larger amount was compared. The functionals share these errors, so their spread is no bound on them. This method narrowly passed its lab check on crystals. r²SCAN (or PBEsol, for three with moments) was off by a factor of 1.32 on average, where our limit for passing is 1.35, against the measured residual resistivities of 21 crystals with 2 to 26% of vacancies or solutes. It gave 0.6 to 1.3 times the measured value, but 3.5 times for one nitride whose perfect crystal is unstable. It put in the right order all ten pairs that differ only in amount, and whose measured values differ by over 20%. None had interstitials or exchanged atoms, and none was of NiAl, TiN, Ru, Mo, Rh or Ir."], "members": [{"member": "2.9 for each 100 of all its sites", "r²SCAN": 9.2, "PBEsol": 9.4, "LDA": 9.4}, {"member": "5.8 for each 100 of all its sites", "r²SCAN": 19.1, "PBEsol": 19.2, "LDA": 19.1}, {"member": "12.0 for each 100 of all its sites", "r²SCAN": 41.0, "PBEsol": 40.3, "LDA": 40.1}], "agreement": {"margin": 2.0, "all methods": {"on_each_member's_sign": {"agree": 3, "disagree": 0}, "on_each_pair's_order": {"agree": 3, "disagree": 0}}, "PBEsol against r²SCAN": {"on_each_member's_sign": {"agree": 3, "disagree": 0}, "on_each_pair's_order": {"agree": 3, "disagree": 0}, "mean_difference": -0.133, "mean_absolute_difference_as_percent_of_the_mean_size": 1.4, "mean_absolute_difference_in_changes_between_members_as_percent_of_their_mean_size": 2.8}, "LDA against r²SCAN": {"on_each_member's_sign": {"agree": 3, "disagree": 0}, "on_each_pair's_order": {"agree": 3, "disagree": 0}, "mean_difference": -0.233, "mean_absolute_difference_as_percent_of_the_mean_size": 1.6, "mean_absolute_difference_in_changes_between_members_as_percent_of_their_mean_size": 3.5}}}]}